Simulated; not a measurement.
{"formula": "TiTaTe4", "space_group": "P2/m", "property": "electric field gradients and quadrupole couplings", "method": {"name": "r²SCAN+rVV10", "program": "dft", "known_error": "In our tests on 74 crystals, 83 quadrupole couplings of various elements lay typically 10% from the measured ones, and within 25% four times in five, though small ones can be far off."}, "notes": ["The gradients are for atoms at rest. Vzz is the tensor's principal value of largest size. A coupling is the size of eQVzz/h, for the isotope's tabulated quadrupole moment Q (Stone, IAEA, INDC(NDS)-0833, 2021). A site's number counts its element's sites in the structure's order.", "Spin–orbit coupling is left out, which can move the gradients at and beside Ta and Te. In our tests it moved some heavy elements' by next to nothing, and Bi's in Bi₂Se₃ by over half."], "caution": "Some of these results are doubtful; see the notes after them.", "values": {"sites": {"Ti": {"Vzz_1e21_V_per_m2": -3.61, "asymmetry": 0.13, "Vzz_axis": "at 46° to its shortest bond (to Te)", "isotope": "49Ti", "quadrupole_coupling_size_MHz": 21.5, "highest_NQR_line_MHz": 4.61}, "Ta": {"Vzz_1e21_V_per_m2": -18.1, "asymmetry": 0.18, "isotope": "181Ta", "quadrupole_coupling_size_MHz": 1385, "highest_NQR_line_MHz": 296}, "Te1": {"Vzz_1e21_V_per_m2": -11.6, "asymmetry": 0.14}, "Te2": {"Vzz_1e21_V_per_m2": -10.3, "asymmetry": 0.04}}}, "structure": {"cell": {"a": 6.476, "b": 3.732, "c": 7.289, "beta": 107.3}, "sites": [["Ti", "1a", 0, 0, 0], ["Ta", "1e", 0.5, 0.5, 0], ["Te", "2m", 0.2458, 0, 0.747], ["Te", "2n", 0.2486, 0.5, 0.2507]], "relaxed_in": "r²SCAN+rVV10", "starting_structure": "a calculated one from the Alexandria database"}, "ground_state": {"method": "r²SCAN+rVV10", "program": "dft", "energy_above_hull_meV_per_atom": 24, "magnetic_order": "none"}, "notes_on_the_results": {"notes": ["At Ta, Te1 and Te2, a coarser mesh of k-points may change the gradient by up to a quarter, or by 0.04 × 10²¹ V/m² where it is small.", "The remaining notes are on the crystal's structure and ground state.", "Another structure of this formula, one from the Materials Project in space group P-3m1, lies 5 meV per atom below the crystal."]}, "run_times": {"this_property": ["r²SCAN+rVV10 single point with electric field gradients, 2 runs (6 atoms): 24 s (1,120 k-points) and 35 s (2,310 k-points) on 16 vCPUs (Intel Xeon)."]}}